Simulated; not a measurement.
{"formula": "Ca2Cu7Ga", "space_group": "P-4m2", "property": "orbital make-up of the electronic states", "method": {"name": "r²SCAN, with Löwdin's projections of the states", "program": "our DFT code", "known_error": "In our tests on 61 crystals, our DFT code and VASP agreed within 0.05 eV on a centre and 1 point on a share nine times in ten, but another choice of orbitals often changes a share by 10 to 60% of itself, and typically moves a centre by 0.1 eV, or by 0.3 for an early metal's d and 0.7 for a metal's p."}, "notes": ["Our DFT code projects the states on free atoms' orbitals, made orthogonal by Löwdin's method, and our own script averages over energy, so counts and shares are approximate.", "A shell's centre is the mean energy of the middle 80% of its filled states, over all its element's atoms, and its marks are the means around their 10% and 90% points. Its count includes its share of the bonds, so a formally empty shell has one too.", "Energies are from the Fermi level, and states are counted down to −12 eV, or −17 for Ga 4s and Ga 4p. A shell may have gaps between its marks, so its centre is a mean and needn't be a level. Weight in a distant band can pull a mark far out, and the centre too.", "Densities of states are of both spins, and are converged to about 5%, except beside narrow peaks and in dips. Those at the Fermi level are averaged over about 0.1 eV, so beside a steep edge they take in its tail.", "The empty d shell of Ca is projected on for the shares, and not for the counts.", "The d shell of Ca is wide enough to take in part of the neighbours' states, so its weight at the Fermi level can be too high."], "caution": "Some of these results are doubtful; see the notes after them.", "values": {"filled_shells": {"Cu 3d": {"electrons_per_atom": 9.8, "centre_eV": -3.06, "lower_mark_eV": -4.0, "upper_mark_eV": -2.0}, "Ga 4s": {"electrons_per_atom": 1.5, "centre_eV": -6.31, "lower_mark_eV": -8.7, "upper_mark_eV": -1.3}, "Ga 4p": {"electrons_per_atom": 2.8, "centre_eV": -3.0, "lower_mark_eV": -5.7, "upper_mark_eV": -0.3}}, "states_at_the_fermi_level_per_eV_per_atom": 0.43, "mean_states_per_eV_per_atom_in_ranges_from_the_fermi_level": {"−1.5 to 0 eV": 0.38, "−0.3 to 0 eV": 0.4, "0 to 0.3 eV": 0.4, "0 to 1.5 eV": 0.42}, "shares_at_the_fermi_level_percent": {"Ga 4p": 19, "Cu 3d": 18, "Ca 3d": 18, "Ga 4s": 2, "the rest": 44}, "states_at_the_fermi_level_per_eV_per_atom_of_its_element": {"Ca 3d": 0.38, "Cu 3d": 0.11, "Ga 4s": 0.072, "Ga 4p": 0.82}}, "structure": {"cell": {"a": 3.976, "c": 10.36}, "sites": [["Ca", "2g", 0, 0.5, 0.244], ["Cu", "1a", 0, 0, 0], ["Cu", "1b", 0.5, 0.5, 0], ["Cu", "1c", 0.5, 0.5, 0.5], ["Cu", "2g", 0, 0.5, 0.6378], ["Cu", "2g", 0, 0.5, 0.868], ["Ga", "1d", 0, 0, 0.5]], "relaxed_in": "r²SCAN", "starting_structure": "a calculated one from the Alexandria database"}, "ground_state": {"method": "r²SCAN", "program": "our DFT code", "energy_above_hull_meV_per_atom": 112, "magnetic_order": "none"}, "notes_on_the_results": {"notes": ["Within 1.5 eV of the Fermi level the density of states, per eV and atom and averaged over about 0.1 eV, is highest (0.58) at the lower end of that range. Within 1.5 eV of the Fermi level it is lowest (0.26) at −0.75 eV.", "The rest of the states lies in shells that aren't named, such as most elements' outer s, or in no orbital, as between the atoms. At the Fermi level it is so large that the named shells are a poor description. Most metals' empty p shells aren't projected on, so their neighbours' counts and shares take in part of that weight."]}, "run_times": {"this_property": ["Our DFT code, r²SCAN single point with density of states, 2 runs (10 atoms, 324 k-points, 2,023-point k-mesh for the density of states): 26 to 60 s each on 16 vCPUs.", "Of these, the runs added for the analysis of the shells (methods run: r²SCAN) used 16 vCPU-minutes.", "Of these, the runs added for the analysis of the Fermi level (methods run: r²SCAN) used 6.9 vCPU-minutes.", "A calculation may also rest on runs that weren't added for it."]}}